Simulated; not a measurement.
{"formula": "BeSnP2", "space_group": "I-42d", "property": "band gap under pressure", "method": {"name": "r²SCAN, from cells of slightly less and more volume with the shape and atoms relaxed, at 0 K", "program": "dft", "known_error": "In our tests of r²SCAN on nine mostly stiff crystals without moments, the gap's dE/d ln V was on average 1.0 eV from the measured one and its dE/dP 7 meV per GPa, though a soft crystal's error per GPa can be many times that."}, "notes": ["The slopes leave out spin–orbit coupling, which can change them.", "The remaining notes are on the crystal's structure and ground state.", "The gap in r²SCAN is typically 20 to 30% too narrow, by our tests."], "values": {"gap_slope_with_pressure_meV_per_GPa": -22.6, "gap_slope_with_log_volume_eV": 1.78, "least_direct_gap_slope_with_log_volume_eV": 2.2, "hydrostatic_bulk_modulus_GPa": 79.0}, "structure": {"cell": {"a": 5.407, "c": 10.874}, "sites": [["Be", "4a", 0, 0, 0], ["Sn", "4b", 0, 0, 0.5], ["P", "8d", 0.1987, 0.25, 0.125]], "relaxed_in": "r²SCAN", "starting_structure": "a calculated one from the Materials Project"}, "ground_state": {"method": "r²SCAN", "program": "dft", "energy_above_hull_meV_per_atom": 5, "band_gap_eV": 1.21, "band_gap_with_spin_orbit_eV": 1.18, "magnetic_order": "none"}, "notes_on_the_results": {"notes": ["With 2% less and more volume (steps of 0.02 in ln V), and the shape and atoms relaxed, the pressure changes by +1.64 and −1.52 GPa, which is a bulk modulus of 79.0 GPa. Each 1% of volume changes a by 0.33% and c by 0.33%.", "The r²SCAN gap changes by −37 meV when squeezed and by +35 meV when stretched, so dE/d ln V is 1.78 eV and dE/dP is −22.6 meV per GPa.", "The least direct gap changes by −45 meV when squeezed and by +43 meV when stretched, so its dE/d ln V is 2.20 eV and its dE/dP is −27.9 meV per GPa."]}, "run_times": {"this_property": ["r²SCAN relaxation in a fixed cell, 5 runs (8 atoms, 245 k-points): from 9 s (1 step) to 26 s (3 steps) on 4 vCPUs, summing to 81 s.", "r²SCAN single point with band energies, 3 runs (8 atoms, 75 k-points, bands at 43 k-points): 6 to 7 s each on 4 vCPUs (AMD EPYC), summing to 19 s.", "Together these used 6.7 vCPU-minutes."]}}